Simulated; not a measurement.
{"formula": "Cu2In2Se3S", "space_group": "C2", "property": "barrier to an ion's migration", "of": {"ion": "Cu", "charge": 1, "mechanism": "vacancy", "path": "the easiest that leads in all three directions"}, "method": {"name": "r²SCAN in a supercell, on paths from nudged elastic bands in the learned potential PET-MAD", "program": "The DFT code, with UPET 0.3.1 and ASE 3.30 for the paths", "known_error": ""}, "notes": ["The barrier is the least energy, above the lowest form of one isolated vacancy, at which the hops that were found join into one network in three directions. The energy to make the vacancy, its binding to other defects, and zero-point motion are left out.", "The potential's own figures, the neighbours at the saddle and the size corrections come from structures that the learned potential PET-MAD relaxed and DFT didn't. The potential was trained on r²SCAN, and has no notion of charge.", "Each energy has its own size correction, for the strain between the defect and its periodic copies, which the potential finds in a cell of 288 atoms.", "The search follows a limited number of forms and hops, and can miss a lower path.", "Fixed settings of the search for hops, unless a run says otherwise: BFGS relaxes the defect's forms to 0.015 eV/Å or for 150 steps, whichever comes first. Each hop is first relaxed halfway along, in up to 5 of the roomiest ways past the atoms in between. Only hops that may bear on a barrier, and a few more, get a band, by one of those ways. Another way gets one only if its middle lies below that band's top, so a lower way can be missed. A band starts with 5 to 9 images between its ends, and has springs of 1 eV/Å² and the improved tangent. FIRE moves it to 0.3 eV/Å or for 25 steps, and then, with its top image climbing and looser limits for the others, to 0.04 eV/Å or for 80 steps. A band that passes a resting place is split there. A top image that hasn't settled is then moved on its own, by BFGS. A hop is given up if its ends relax to other places, if over 0.12 eV/Å is left on its top image, or if an atom jumps over 2.2 Å between images. In a larger cell BFGS relaxes each form and saddle to 0.01 eV/Å or for 110 steps, with a saddle kept from moving along its unstable mode, or along its band if none is found. It counts as lost there if its fastest atom's distance to one of its 4 nearest neighbours changes by over 0.3 Å. Any band still running 120 minutes into the search is stopped, and so is any relaxation at 180 minutes.", "Fixed settings of the denser bands in PET-MAD: up to 12 hops that still have no saddle, and may decide the easiest path or the barrier that was asked for, get such bands from two starts, and keep the lower. Those have 7 to 35 images between their ends, whatever number the run has set, and springs of 5 eV/Å². FIRE moves them whole for up to 250 steps, and only then do their top images climb, by BFGS. They are given up 220 minutes into the search, and in this potential the search's other two limits on time are 180 minutes longer than usual.", "Fixed settings of DFT's correction of a hop: it takes up to 10 quasi-Newton steps, which start from the potential's force constants and move no atom over 0.2 Å. They end once the next is predicted to change the energy by under 0.02 eV, or 0.06 after the last that is allowed, and that change is added. A saddle whose first forces reach 0.15 eV/Å (rms) is also tested by a step off it, if any step is left.", "The remaining notes are on the crystal's structure and ground state.", "r²SCAN puts Cu's and Ag's filled d levels too high, so such a compound's gap is typically 0.6 to 1.1 eV too narrow, and can close."], "structure": {"cell": {"a": 12.878, "b": 5.727, "c": 5.736, "beta": 116.42}, "sites": [["Cu", "4c", 0.118, 0, 0.8516], ["In", "4c", 0.1237, 0.4808, 0.3776], ["Se", "2a", 0, 0.7674, 0], ["Se", "4c", 0.2502, 0.2362, 0.2175], ["S", "2b", 0, 0.215, 0.5]], "relaxed_in": "r²SCAN", "starting_structure": "a calculated one, made by putting other elements into a structure from the Materials Project or the Crystallography Open Database and relaxing it with the learned potential PET-OMat"}, "values": {"barrier_in_all_three_directions_eV": 1.13, "hops_calculated_in_DFT": [{"between": "two Cu sites", "length_Å": 3.82, "direction": "in the ac plane", "saddle_above_the_lowest_form_eV": 0.95}, {"between": "two Cu sites", "length_Å": 4.09, "direction": "in the ac plane", "saddle_above_the_lowest_form_eV": 1.11}, {"between": "two Cu sites", "length_Å": 4.18, "saddle_above_the_lowest_form_eV": 1.13}], "neighbours_of_the_moving_ion": {"at_the_limiting_saddle": "3 Se at 2.30 to 2.52 Å and 1 In at 2.83 Å", "nearest_other_atom_there": "Se at 3.19 Å", "nearest_Se_there_had_they_not_moved": "2.04 to 2.67 Å", "nearest_Se_when_it_is_on_its_lattice_site": "3 at 2.44 Å"}, "size_correction_in_the_barrier_eV": -0.03, "by_the_learned_potential_alone": {"barrier_in_all_three_directions_eV": 1.14, "energies_along_the_limiting_hop_without_size_correction_eV": [0.0, 0.09, 0.25, 0.65, 1.12, 1.17, 1.05, 0.66, 0.34, 0.16, 0.0], "limiting_hop_bows_by_Å": 1.1}}, "ground_state": {"method": "r²SCAN", "program": "dft", "energy_above_hull_meV_per_atom": 2, "magnetic_order": "none"}, "notes_on_the_results": {"notes": ["The supercell has 48 atoms and repeats every 10.7 Å, with the crystal's lattice held. The vacancy is made by removing Cu⁺, against a uniform background charge, so no polaron goes with it. The crystal's gap is too narrow to tell whether the vacancy keeps that charge, or passes some of it to the bands.", "For the lowest vacancy, the limiting saddle and the other saddles, DFT's energy is that of a structure which the potential relaxed and DFT didn't, since DFT's forces on it were already small.", "On the potential's vacancy and saddle, r²SCAN found forces of 0.04 eV/Å (rms), for which the change from relaxing, under 0.02 eV, was only estimated.", "Of 5 candidate hops, the potential has a finished band for each. With no correction for the cell's size, it has the limiting hop's top at 1.17 eV. The lowest hops that this calculation left to the potential are one of 5.74 Å along c, with its top at 1.26 eV; one of 5.73 Å along b, at 1.30 eV.", "The easiest path, which crosses the crystal along c, takes 1.11 eV, by a calculation that rests partly on structures which only the potential relaxed.", "In the supercell the potential has 1.15 eV for the saddle that limits its own easiest path, and on the same structures, with no atom moved, a second potential, PET-OMat, has 1.15 eV."]}, "run_times": {"this_property": ["The learned potential PET-MAD, relaxations and nudged elastic bands for a vacancy's hops, then single points of the smaller cell in PET-OMat (47 atoms, at least 5 paths, minima and saddles relaxed again with 287 atoms): 4.4 min on 16 vCPUs (AMD EPYC).", "The learned potential PET-MAD, finite-difference Hessian to precondition DFT's steps, 4 runs (47 atoms): 24 to 34 s each on 4 vCPUs, summing to 1.9 min.", "r²SCAN single point, 4 runs (47 atoms, 4 k-points, charged cell): 43 to 80 s each on 4 vCPUs (Intel Xeon), summing to 4.3 min.", "Together these used 96 vCPU-minutes."]}}